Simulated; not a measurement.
{"formula": "TlCuMnSe2", "space_group": "I-4m2", "property": "magnetic ordering temperature, exchange couplings and magnons", "method": {"name": "r²SCAN linear response, with a classical Monte Carlo", "program": "The DFT code and UppASD 6.0.2", "known_error": "On insulators it came within a fifth of the measured ordering temperature for 10 of 16 in our first test, but within a quarter for only 3 of 11 in a second, where it gave 0.5 to 5 times the measured one."}, "notes": ["The spins are turned slightly, with all the electrons free to relax, and the energy is mapped on E = −Σ J e·e over pairs of unit vectors, so a positive J favours parallel spins.", "The magnons are from linear spin-wave theory without anisotropy.", "The response is on a k-mesh of 90 points, with 112 empty bands and a smearing of 0.05 eV.", "The Curie–Weiss temperature is much rougher than an ordering temperature, and can have the wrong sign where couplings compete.", "A coupling's neighbours are the number of such pairs that an atom of its first site has, on average.", "With the same couplings, quantum spins S would have mean-field and Curie–Weiss temperatures (S + 1)/S times as large as these classical ones.", "For Cr, Mn, Fe and Ni, r²SCAN's couplings are about 1.1 to 1.7 times too strong (judging by Alaei et al., arXiv:2504.15764). Classical spins order too low, which partly hides that in the temperature.", "The values leave out spin–orbit coupling.", "The remaining notes are on the crystal's structure and ground state.", "With spin–orbit coupling a gap in r²SCAN is usually too narrow, so it needn't be nearer the real one than the gap without.", "r²SCAN can choose the wrong magnetic order, or give one to a crystal that really has none."], "caution": "Some of these results are doubtful; see the notes after them.", "structure": {"cell": {"a": 4.048, "c": 13.956}, "sites": [["Tl", "2a", 0, 0, 0], ["Cu", "2c", 0, 0.5, 0.25], ["Mn", "2d", 0, 0.5, 0.75], ["Se", "4e", 0, 0, 0.357]], "relaxed_in": "r²SCAN", "starting_structure": "a calculated one from the Materials Project"}, "values": {"neel_temperature_K": 205, "mean_field_temperature_K": 481, "curie_weiss_temperature_K": -475, "model_keeps_the_order": true, "magnon_bandwidth_meV": 54, "fastest_magnon_speed_km_per_s": 23, "slowest_magnon_speed_km_per_s": 0.26, "mean_spins_with_what_they_induce_μB": {"Mn": 4.79}, "chief_couplings": [{"pair": "Mn–Mn", "distance_Å": 4.05, "neighbours": 4, "spins": "opposed", "J_meV": -30.1}, {"pair": "Mn–Mn", "distance_Å": 5.73, "neighbours": 4, "spins": "parallel", "J_meV": 1.1}, {"pair": "Mn–Mn", "distance_Å": 7.54, "neighbours": 8, "spins": "half opposed", "J_meV": -0.6}]}, "ground_state": {"method": "r²SCAN", "program": "dft", "energy_above_hull_meV_per_atom": 0, "magnetic_order": "antiferromagnetic"}, "notes_on_the_results": {"notes": ["In this calculation it is an insulator.", "All of one atom's couplings add up to: Mn +124 meV. In such a sum each counts as positive where it favours this order. The model fades them out between 7 and 14 Å, and each sum is of the faded ones, though the chief couplings are given whole. In the model, parallel spins lie 124 meV per spin above this order, with the structure held.", "In the model this order is stable against every small turn, so no spiral, canting or other order lies lower.", "In one direction its order has next to no stiffness, since its layers or chains are hardly coupled or since couplings cancel, and a lone layer or chain of such spins never quite orders. So the Monte Carlo's figure is only an estimate: the temperature at which the order spreads across the finite sample that was simulated, or across one of its layers. Whether and where the real crystal orders would depend on its anisotropy and on quantum fluctuations, which are left out.", "The remaining notes are on the crystal's structure and ground state.", "Without a U, the gap in r²SCAN of a compound with moments on an open d shell can be several times too narrow."]}, "run_times": {"this_property": ["r²SCAN single point (10 atoms, 64 k-points, spin-polarised, light settings): 26 s on 4 vCPUs (Intel Xeon).", "r²SCAN single point with exchange couplings (10 atoms, 90 k-points, spin-polarised): 3.0 min on 16 vCPUs (Intel Xeon).", "UppASD, classical Heisenberg Monte Carlo temperature scan with the model's ground state and spin waves (2 spins and 102 couplings per cell, supercells of some thousands of spins): 38 s on 16 vCPUs (AMD EPYC).", "Together these used 60 vCPU-minutes."]}}